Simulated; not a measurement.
{"formula": "Mg2PN3", "space_group": "Cmc2_1", "property": "point defect", "of": {"defect": "Li on Mg's site"}, "method": {"name": "r²SCAN supercell at one k-point, searched from several starting structures in PBEsol, corrected for its size, and set against HSE06's band edges", "program": "VASP 6.6.1, with our DFT code for the band edges and the permittivity, and pydefect 0.10.1 for the correction", "known_error": "Twenty-four acceptors' levels were 0.26 eV from measured ones on average, and mostly too deep, and localised holes were up to 0.8 eV too deep; formation energies were 0.5 eV off for Schottky and Frenkel pairs, nearly all in halides, and a like calculation of neutral oxygen vacancies was 0.8 eV off."}, "notes": ["Charges from +1 to −1 were calculated, in a supercell of 72 atoms whose images lie 9.7 Å apart. There, at one mean-value k-point, away from Γ, VASP relaxed seven defect structures with PBEsol, and then, with r²SCAN, the best at each charge that the defect held. A relaxation stops, often at its first step in the second functional, once it is predicted to gain under 4 meV more in the first or 8 meV in the second, and that gain is counted. One that runs out of steps may have up to 50 meV left. The size correction (after Kumagai and Oba) uses a static permittivity of 7.4 to 12.8 by axis.", "The remaining notes are on the crystal's structure and ground state.", "The gap in r²SCAN is typically 20 to 30% too narrow, by our tests."], "caution": "Some of these results are doubtful; see the notes after them.", "values": {"host_band_gap_eV": 5.06, "stable_charges": [0, -1], "further_charges_may_be_stable": true, "transition_levels": [{"charges": "0/-1", "above_valence_band_eV": 0.68, "below_conduction_band_eV": 4.39, "kind": "hole localised at the defect"}], "formation_energy_with_fermi_level_at_valence_band_top_eV": {"0": 1.77, "-1": 2.44}, "formation_energy_with_fermi_level_in_mid_gap_eV": -0.09, "growth_for_these_energies": {"favours_the_defect": "most", "chemical_potentials_from_elements_at_0_K_eV": {"Li": -0.71, "Mg": -1.28}, "in_equilibrium_with": ["N₂ gas at 1000 K and 1 bar", "solid LiPN₂ from the Materials Project", "solid Li₇PN₄ from the Materials Project"]}, "unpaired_electrons": {"0": 1, "-1": 0}, "capture_of_a_carrier": {"charge_before": 0, "captures": "electron", "zero_phonon_line_eV": 4.39, "relaxation_energy_eV": 0.84, "mean_phonon_energy_meV": 79, "huang_rhys_factor": 10.6, "classical_barrier_to_nonradiative_capture_eV": 3.75, "emission_peak_if_radiative_eV": 3.55, "emission_width_at_300_K_eV": 0.64}}, "structure": {"cell": {"a": 9.723, "b": 5.653, "c": 4.708}, "sites": [["Mg", "8b", 0.1633, 0.1662, 0], ["P", "4a", 0, 0.338, 0.478], ["N", "4a", 0, 0.3901, 0.1236], ["N", "8b", 0.1405, 0.1968, 0.5498]], "relaxed_in": "r²SCAN", "starting_structure": "a calculated one from the Materials Project"}, "ground_state": {"method": "r²SCAN", "program": "our DFT code", "energy_above_hull_meV_per_atom": 0, "magnetic_order": "none"}, "notes_on_the_results": {"notes": ["Aligned by the mean electrostatic potential, HSE06's valence-band top lies 0.64 eV below r²SCAN's, and its conduction-band bottom 0.12 eV above r²SCAN's, whose gap is 4.30 eV with the supercell's settings. Unless it is said below, a deep level stays put while those edges move, so its depth changes by that edge's shift.", "At the level (0/−1) the hole is localised on a single N (one with 1 Li, 3 Mg and 1 P neighbours). Its energy is taken from the orbital that it empties, in the distorted cell with that orbital filled, since r²SCAN would spread it out, and moves with the valence-band top from r²SCAN to HSE06. It isn't known whether the defect can turn positive, since no starting structure put a second hole into the first one's distortion.", "At a charge of −1, it has 4 N at 2.10 to 2.15 Å, where Mg had 4 N at 2.07 to 2.14 Å. At a charge of 0 the defect has the localised hole. 53% of its orbital is on one N, with 25% in all on two more N nearby. The first N's bond to P, of 1.60 Å, lengthens by 0.03 Å, its 3 bonds to Mg, of 2.05 to 2.50 Å, lengthen by between 0.04 and 0.23 Å, and its bond to Li, of 2.11 Å, lengthens by 0.24 Å.", "At a charge of 0 the defect can capture an electron from the conduction-band bottom, which frees 4.39 eV. The atoms then move, by 1.4 amu^½ Å in mass-weighted distance, and give 0.84 eV to phonons, so the emission peaks at 3.55 eV. Of that relaxation, 0.30 eV is the correction for the cell's size, mostly for the ions' polarisation beyond it. The motion and its forces are only those within the cell. By the forces that set off that motion, the phonons' mean energy is 79 meV, and so the Huang–Rhys factor is 11. That makes the band 0.61 eV wide at half its height in the cold, and 0.64 eV at 300 K. The two states' parabolas cross 3.8 eV up, which is the classical barrier to capture without light. Any error in HSE06's gap passes into these energies. Stiff modes rule the phonons' mean energy, so the Huang–Rhys factor is a lower bound. In our tests in GaN, this method's emission peaks were 0.15 to 0.9 eV too low.", "N₂ is taken as no richer than at 1000 K and 1 bar, and all else is at 0 K. With the Fermi level less than 2.62 eV below the conduction-band bottom its energy is below zero, so it would form until it had pushed the Fermi level back.", "Only the nearest neighbours are listed, so longer bonds may be left out. HSE06 often makes so wide a gap too narrow, by a few tenths of an eV or, in the widest, by over 2 eV, so levels may lie further from one edge or both than is given, and one just inside the true gap may be missed. The edges' error also passes into the formation energies of charged states, and of those with a shallow or localised carrier."]}, "run_times": {"this_property": ["Our DFT code, r²SCAN single point (12 atoms, 72 k-points): 4 s on 4 vCPUs (AMD EPYC).", "Our DFT code, HSE06 single point with band energies (12 atoms, 48 k-points, bands at 5 k-points): 20 s on 16 vCPUs (AMD EPYC).", "Our DFT code, r²SCAN single point with band energies (12 atoms, 126 k-points, bands at 4 k-points): 8 s on 4 vCPUs (AMD EPYC).", "Our DFT code, r²SCAN DFPT Γ-point phonons, permittivity and Born charges with their ground state (12 atoms, 72 k-points, further k-points of its own for the field's response): 19 s on 16 vCPUs (Intel Xeon).", "pydefect, finite-size charge corrections, 13 runs: 2 to 3 s each on 4 vCPUs (AMD EPYC), summing to 28 s.", "Its runs, timed or not, include those on the perfect crystal, and any on an element, but not those behind its hull of competing phases."]}}